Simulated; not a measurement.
{"formula": "CuMgP2O7", "space_group": "P2_1/c", "property": "altermagnetism and spin splitting", "method": {"name": "r²SCAN+U (U = 3 eV on Cu)", "program": "dft", "known_error": "Its classing of a given order agreed with a second analysis for all 137 antiferromagnets in our tests, so it is as sure as the calculated order and structure."}, "notes": ["The remaining notes are on the crystal's structure and ground state.", "In our tests on ten oxides and oxychlorides of divalent Cu, the gap in r²SCAN with a U missed measured ones by 0.4 eV on average, and was from 1.0 too narrow to 0.4 too wide.", "r²SCAN+U can choose the wrong magnetic order, or give one to a crystal that really has none."], "caution": "Some of these results are doubtful; see the notes after them.", "structure": {"cell": {"a": 6.89, "b": 8.227, "c": 9.044, "beta": 112.56}, "sites": [["Cu", "4e", 0.2129, 0.0586, 0.3398], ["Mg", "4e", 0.2633, 0.0686, 0.8912], ["P", "4e", 0.0432, 0.7248, 0.9722], ["P", "4e", 0.4467, 0.7297, 0.2617], ["O", "4e", -0.0044, 0.5887, 0.8474], ["O", "4e", 0.0735, 0.6122, 0.4086], ["O", "4e", 0.1213, 0.2341, 0.4523], ["O", "4e", 0.2549, 0.6634, 0.1083], ["O", "4e", 0.3723, 0.2402, 0.2973], ["O", "4e", 0.3945, 0.6083, 0.813], ["O", "4e", 0.4843, 0.5966, 0.3855]], "relaxed_in": "r²SCAN+U (U = 3 eV on Cu)", "starting_structure": "a calculated one from the Alexandria database"}, "values": {"is_altermagnet": false, "largest_spin_moment_within_a_sphere_μB": 0.76, "best_other_order_less_best_altermagnet_meV_per_magnetic_atom": -0.2}, "ground_state": {"method": "r²SCAN+U", "program": "dft", "energy_above_hull_meV_per_atom": 0, "magnetic_order": "antiferromagnetic"}, "notes_on_the_results": {"notes": ["In the calculated order, spins are opposed in all of the Cu–Cu pairs at 4.02 Å and in all at 4.95 Å. The real crystal's pattern can be another.", "It isn't an altermagnet, since an inversion takes one spin's atoms to the other's, which makes the two spins' bands the same at every k-point. Of the orders that were searched, the best altermagnet lies within 0.5 meV per Cu of it, which is too close to rank. That compares the best order of each sort on the structure and k-points of the search's rougher runs, and so leaves out what each gains by relaxing."]}}